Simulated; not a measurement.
{"formula": "La2PtAs", "space_group": "Cmcm", "property": "electric field gradients and quadrupole couplings", "method": {"name": "r²SCAN+rVV10", "program": "dft", "known_error": "In our tests on 74 crystals, 83 quadrupole couplings of various elements lay typically 10% from the measured ones, and within 25% four times in five, though small ones can be far off."}, "notes": ["The gradients are for atoms at rest. Vzz is the tensor's principal value of largest size. A coupling is the size of eQVzz/h, for the isotope's tabulated quadrupole moment Q (Stone, IAEA, INDC(NDS)-0833, 2021). A site's number counts its element's sites in the structure's order.", "Spin–orbit coupling is left out, which can move the gradients at and beside Pt. In our tests it moved some heavy elements' by next to nothing, and Bi's in Bi₂Se₃ by over half."], "caution": "Some of these results are doubtful; see the notes after them.", "values": {"sites": {"La1": {"Vzz_1e21_V_per_m2": 3.87, "asymmetry": 0.17, "isotope": "139La", "quadrupole_coupling_size_MHz": 19.3, "highest_NQR_line_MHz": 4.12}, "La2": {"Vzz_1e21_V_per_m2": 6.21, "asymmetry": 0.3, "isotope": "139La", "quadrupole_coupling_size_MHz": 30.9, "highest_NQR_line_MHz": 6.57}, "Pt": {"Vzz_1e21_V_per_m2": null}, "As": {"Vzz_1e21_V_per_m2": 1.24, "asymmetry": 0.91, "Vzz_axis": "along b (towards a neighbouring La)", "isotope": "75As", "quadrupole_coupling_size_MHz": 9.31, "highest_NQR_line_MHz": 5.26}}}, "structure": {"cell": {"a": 4.161, "b": 23.693, "c": 4.412}, "sites": [["La", "4c", 0, 0.0616, 0.25], ["La", "4c", 0, 0.3171, 0.25], ["Pt", "4c", 0, 0.4561, 0.25], ["As", "4c", 0, 0.1881, 0.25]], "relaxed_in": "r²SCAN+rVV10", "starting_structure": "a calculated one from the Alexandria database"}, "ground_state": {"method": "r²SCAN+rVV10", "program": "dft", "energy_above_hull_meV_per_atom": 77, "magnetic_order": "none"}, "notes_on_the_results": {"notes": ["In 10²¹ V/m², Vzz comes out as +16.4 (asymmetry 0.70) at Pt. That isn't given as a value, since it's what is left of large parts that cancel, on which our codes have disagreed.", "By Löwdin's projections, As's p orbital along the axis of Vzz holds 1.29 electrons, and the two across it 1.32 each on average. These counts move charge from anions to cations, so they compare only between sites with like neighbours, and to about 0.03 electron. In our tests an imbalance of under 0.2 electron followed the gradient poorly.", "At La1 and La2, a coarser mesh of k-points may change the gradient by up to a quarter, or by 0.04 × 10²¹ V/m² where it is small.", "Where the asymmetry is near 1, Vzz's sign and axis say little.", "The remaining notes are on the crystal's structure and ground state.", "Spin–orbit coupling takes the ground state's density of states at the Fermi level from 0.73 to 0.58 per eV per atom."]}, "run_times": {"this_property": ["r²SCAN+rVV10 single point with electric field gradients, 2 runs (8 atoms): 18 s (880 k-points) and 29 s (1,920 k-points) on 16 vCPUs (AMD EPYC).", "r²SCAN+rVV10 single point (8 atoms, 480 k-points): 18 s on 16 vCPUs (AMD EPYC).", "Together these used 17 vCPU-minutes."]}}